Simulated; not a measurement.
{"formula": "Ge3AsTe4", "space_group": "Imm2", "property": "Bader charges", "method": {"name": "r²SCAN+rVV10, with Bader's analysis of the density", "program": "our DFT code", "known_error": "In our tests on over 100 crystals, our DFT code's and VASP's mean charges of an element differed by 0.01 e in the median, and by about 0.3 e at most, in perchlorates, where our DFT code's match a calculation with all the electrons."}, "notes": ["Sites are numbered by element in the order of the structure's list, and are given only where an element's atoms differ by 0.05 e or more.", "A Bader charge is not an oxidation state: in a salt it's usually smaller, and in an alloy it also counts how the atoms share the space.", "Our own script averages the atoms' charges, and gives any maximum of the density on a bond between two like atoms of a non-metal or metalloid to those atoms.", "Electrons between the atoms, as in an electride, count as an atom's unless the density has a maximum there.", "The values leave out spin–orbit coupling."], "structure": {"cell": {"a": 5.93, "b": 11.799, "c": 5.961}, "sites": [["Ge", "2a", 0, 0, 0], ["Ge", "4d", 0, 0.2502, 0.499], ["As", "2b", 0, 0.5, 0.0174], ["Te", "2a", 0, 0, 0.5313], ["Te", "2b", 0, 0.5, 0.519], ["Te", "4d", 0, 0.2504, 0.0312]], "relaxed_in": "r²SCAN+rVV10", "starting_structure": "a calculated one from the Alexandria database"}, "values": {"mean_charges_e": {"Ge": 0.38, "As": -0.02, "Te": -0.28}, "charges_of_unlike_sites_e": {"Te1": -0.24, "Te2": -0.25, "Te3": -0.31}, "mean_basin_volumes_Å3": {"Ge": 20.2, "As": 22.8, "Te": 31.3}}, "ground_state": {"method": "r²SCAN+rVV10", "program": "our DFT code", "energy_above_hull_meV_per_atom": 84, "magnetic_order": "none"}, "run_times": {"this_property": ["Our DFT code, r²SCAN+rVV10 single point with Bader charges (8 atoms, 432 k-points): 18 s on 16 vCPUs (AMD EPYC)."]}}